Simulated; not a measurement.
{"formula": "CsEuCr2O8", "space_group": "P-3m1", "property": "magnetic ordering temperature, exchange couplings and magnons", "method": {"name": "r²SCAN+U (U = 5.4 eV on Eu) linear response, with a classical Monte Carlo", "program": "The DFT code and UppASD 6.0.2", "known_error": "Our tests had too few crystals with such spins to give its error."}, "notes": ["These values belong to the calculated collinear order, which may well not be the real one, and another order would have others.", "The spins are turned slightly, with all the electrons free to relax, and the energy is mapped on E = −Σ J e·e over pairs of unit vectors, so a positive J favours parallel spins.", "The response is on a k-mesh of 100 points, with 132 empty bands and a smearing of 0.05 eV.", "The Curie–Weiss temperature is much rougher than an ordering temperature, and can have the wrong sign where couplings compete.", "The remaining notes are on the crystal's structure and ground state.", "r²SCAN puts Eu's filled 4f levels too high, which narrows the gap of a compound of divalent Eu or closes it, and its volume can be 5% too small. It also binds trivalent Eu too weakly, by about 0.6 eV for each Eu atom beyond its usual error, in our test against measurement.", "Beside the open 4f shell of trivalent Ce, Eu or Yb, the gap in r²SCAN usually opens at the 4f levels, and was 4 to 8 times too narrow in our tests on five oxides.", "r²SCAN can choose the wrong magnetic order, or give one to a crystal that really has none."], "caution": "Some of these results are doubtful; see the notes after them.", "structure": {"cell": {"a": 5.829, "c": 8.259}, "sites": [["Cs", "1a", 0, 0, 0], ["Eu", "1b", 0, 0, 0.5], ["Cr", "2d", "1/3", "2/3", 0.2635], ["O", "2d", "1/3", "2/3", 0.0702], ["O", "6i", 0.1786, 0.8214, 0.3287]], "relaxed_in": "r²SCAN", "starting_structure": "a guess, made by putting other elements into another crystal's structure, and relaxing or resizing it with learned potentials"}, "values": {"curie_temperature_K": null}, "ground_state": {"method": "r²SCAN", "program": "dft", "energy_above_hull_meV_per_atom": 0, "magnetic_order": "ferromagnetic", "kind_of_order_is_decided_in_this_method": false}, "notes_on_the_results": {"notes": ["None of the figures below is given as a value, since its Eu has the moment of the trivalent ion, whose real orbital moment cancels its spin, so that the real crystal may lack the model's spins on Eu.", "Since this calculation closes the gap, none of the figures below is given as a value.", "In this calculation it is a metal, although the ground state has a gap, so what follows are a metal's couplings and may be far from the insulator's. Its spins are Eu 5.99 μB, with what they induce around them.", "The chief couplings in meV, each with the first atom's number of such neighbours: Eu–Eu +3.66 (6 at 5.83 Å), +0.01 (18 at 10.10 Å).", "All of one atom's couplings add up to: Eu +22.1 meV. The model fades them out between 7 and 14 Å, and each sum is of the faded ones, though the chief couplings are given whole.", "In the model this order is stable against every small turn, so no spiral, canting or other order lies lower.", "In a classical Monte Carlo (UppASD) it orders at 41 K, against 85 K in mean field. In one direction its order has next to no stiffness, since its layers or chains are hardly coupled or since couplings cancel, and a lone layer or chain of such spins never quite orders. So the Monte Carlo's figure is only an estimate: the temperature at which the order spreads across the finite sample that was simulated, or across one of its layers. Whether and where the real crystal orders would depend on its anisotropy and on quantum fluctuations, which are left out. The Curie–Weiss temperature is +85 K.", "Magnons, by UppASD's linear spin-wave theory without anisotropy: their band is 11 meV wide, and the stiffness D of ħω = Dq² is 10 meV Å², the geometric mean of three principal values that run from 0.28 to 63. That is an exchange stiffness A of 0.10 pJ/m. The higher magnons would be broadened by the electrons' spin flips.", "The remaining notes are on the crystal's structure and ground state.", "Its Eu has a moment of about 6 μB, which marks it as trivalent, or nearly so. The real trivalent ion has no moment in its ground state, since its orbital moment, which is left out here, cancels its spin. r²SCAN also puts its one empty majority-spin 4f level at or just above the Fermi level, which closes any real gap or makes it far too narrow.", "The magnetic order is undecided, since the lowest states are too close to rank with confidence."]}, "run_times": {"this_property": ["r²SCAN+U single point (12 atoms, 72 k-points, spin-polarised, light settings): 12 s on 4 vCPUs (Intel Xeon).", "r²SCAN+U single point with exchange couplings (12 atoms, 100 k-points, spin-polarised): 2.0 min on 16 vCPUs (Intel Xeon).", "UppASD, classical Heisenberg Monte Carlo temperature scan with the model's ground state and spin waves (1 spin and 22 couplings per cell, supercells of some thousands of spins): 24 s on 16 vCPUs (AMD EPYC).", "Together these used 39 vCPU-minutes."]}}